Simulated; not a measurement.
{"formula": "CdPt3O6", "space_group": "Cmmm", "property": "spin–orbit splittings at the band edges", "method": {"name": "r²SCAN with spin–orbit coupling", "program": "dft", "known_error": "In our tests on 11 semiconductors with no atom heavier than tellurium, r²SCAN's split-off energies were typically 5% under the measured ones (in Carrier and Wei, arXiv:cond-mat/0403409), while its gaps are usually too narrow, and its spin splittings have had only one test against measurement (Sakano et al., arXiv:1205.3005)."}, "notes": ["The bands, and so the gap, were made self-consistent with spin–orbit coupling, with no atom moved.", "The crystal has an inversion, which with time reversal keeps every level twofold, so no band's spins are split.", "Coordinates of k are in the reciprocal axes of the conventional cell.", "The remaining notes are on the crystal's structure and ground state.", "The gap of an oxide of Zn, Cd, In or tetravalent Sn in r²SCAN is often half the real one."], "structure": {"cell": {"a": 7.224, "b": 10.195, "c": 3.188}, "sites": [["Cd", "2a", 0, 0, 0], ["Pt", "2b", 0.5, 0, 0], ["Pt", "4f", 0.25, 0.25, 0.5], ["O", "4j", 0, 0.1624, 0.5], ["O", "8p", 0.2061, 0.3705, 0]], "relaxed_in": "r²SCAN", "starting_structure": "a calculated one from the Materials Project"}, "values": {"r²SCAN_gap_without_the_coupling_eV": 0.43, "r²SCAN_gap_with_the_coupling_eV": 0.36, "valence_top_at": "zone-boundary point k = (0, 0, 0.5)", "conduction_bottom_at": "near k = (0, 0.83, 0.5)", "valence_spin_splitting_meV": 0, "valence_spin_splitting_coefficient_α_eV_Å": 0, "conduction_spin_splitting_meV": 0, "conduction_spin_splitting_coefficient_α_eV_Å": 0}, "ground_state": {"method": "r²SCAN", "program": "dft", "energy_above_hull_meV_per_atom": 0, "magnetic_order": "none"}, "notes_on_the_results": {"notes": ["Without the coupling, neither edge is a threefold level that lies clear of the other bands, so no split-off energy is given."]}, "run_times": {"this_property": ["r²SCAN+SOC single point with band energies (10 atoms, 144 k-points, with a search for the band edges over many further k-points): 8 s on 16 vCPUs (AMD EPYC)."]}}